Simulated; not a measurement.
{"formula": "TiNbMo6", "space_group": "Amm2", "property": "orbital make-up of the electronic states", "method": {"name": "r²SCAN, with Löwdin's projections of the states", "program": "our DFT code", "known_error": "In our tests on 61 crystals, our DFT code and VASP agreed within 0.05 eV on a centre and 1 point on a share nine times in ten, but another choice of orbitals often changes a share by 10 to 60% of itself, and typically moves a centre by 0.1 eV, or by 0.3 for an early metal's d and 0.7 for a metal's p."}, "notes": ["Our DFT code projects the states on free atoms' orbitals, made orthogonal by Löwdin's method, and our own script averages over energy, so counts and shares are approximate.", "A shell's centre is the mean energy of the middle 80% of its filled states, over all its element's atoms, and its marks are the means around their 10% and 90% points. Its count includes its share of the bonds, so a formally empty shell has one too.", "Energies are from the Fermi level, and states are counted down to −17 eV. A shell may have gaps between its marks, so its centre is a mean and needn't be a level. Weight in a distant band can pull a mark far out, and the centre too.", "Densities of states are of both spins, and are converged to about 5%, except beside narrow peaks and in dips. Those at the Fermi level are averaged over about 0.1 eV, so beside a steep edge they take in its tail.", "The rest of the states lies in shells that aren't named, such as most elements' outer s, or in no orbital, as between the atoms. Most metals' empty p shells aren't projected on, so their neighbours' counts and shares take in part of that weight."], "structure": {"cell": {"a": 4.475, "b": 6.335, "c": 8.951}, "sites": [["Ti", "2a", 0, 0, 0], ["Nb", "2b", 0.5, 0, 0.2476], ["Mo", "2a", 0, 0, 0.5001], ["Mo", "2b", 0.5, 0, 0.7524], ["Mo", "4d", 0, 0.247, 0.7504], ["Mo", "4e", 0.5, 0.248, 0.4995]], "relaxed_in": "r²SCAN", "starting_structure": "a calculated one from the Alexandria database"}, "values": {"filled_shells": {"Ti 3d": {"electrons_per_atom": 2.8, "centre_eV": -1.59, "lower_mark_eV": -3.6, "upper_mark_eV": -0.4}, "Nb 4d": {"electrons_per_atom": 4.2, "centre_eV": -2.33, "lower_mark_eV": -4.1, "upper_mark_eV": -0.7}, "Mo 4d": {"electrons_per_atom": 5.2, "centre_eV": -2.37, "lower_mark_eV": -4.1, "upper_mark_eV": -0.7}}, "states_at_the_fermi_level_per_eV_per_atom": 0.55, "mean_states_per_eV_per_atom_in_ranges_from_the_fermi_level": {"−1.5 to 0 eV": 1.12, "−0.3 to 0 eV": 0.66, "0 to 0.3 eV": 0.44, "0 to 1.5 eV": 0.61}, "shares_at_the_fermi_level_percent": {"Mo 4d": 61, "Ti 3d": 11, "Nb 4d": 8, "the rest": 19}, "states_at_the_fermi_level_per_eV_per_atom_of_its_element": {"Ti 3d": 0.51, "Nb 4d": 0.36, "Mo 4d": 0.45}}, "ground_state": {"method": "r²SCAN", "program": "our DFT code", "energy_above_hull_meV_per_atom": 27, "magnetic_order": "none"}, "notes_on_the_results": {"notes": ["Within 1.5 eV of the Fermi level the density of states, per eV and atom and averaged over about 0.1 eV, is highest (1.45) at −1.20 eV. Within 1.5 eV of the Fermi level it is lowest (0.42) at +0.25 eV."]}, "run_times": {"this_property": ["Our DFT code, r²SCAN single point with density of states (8 atoms, 392 k-points, 2,535-point k-mesh for the density of states): 34 s on 16 vCPUs (AMD EPYC)."]}}